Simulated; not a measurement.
{"material": "amorphous SiO₂/largely crystalline HfO₂ with an oxide layer of 50% Ge and 50% Lu", "family": "dipole layers between amorphous silica and largely crystalline hafnia", "design": {"dopant": "Ge", "codopant": "Lu", "share": 50}, "added_cations_1e14_per_cm2": {"Ge": 3.63, "Lu": 3.63}, "method": "Learned potentials made this structure. NEP89 quenched the two films, and PET-MAD relaxed them, and then, with every mass set to 25 u, melted the middle of the stack at 5000 K, held it at 3200 K for 4.5 ps, cooled it to 1400 K in 9 ps and then to 100 K, and relaxed it. r²SCAN at 500 eV (PAW, Γ point, dipole correction) then relaxed it for up to 12 steps, towards 0.12 eV/Å. Atoms tagged 0 stayed where the potentials put them, and those tagged 2 moved as one body. The undoped stacks' and crystalline oxides' values were calculated beforehand in the DFT code, with the same PAW files. A threshold shift is the vacuum step of a blank, which is the same stack with a layer of HfO₂, less this stack's.", "check_against_measurements": "This method missed its check: for six elements, differences between mean shifts were 0.32 V off, where 0.25 was allowed and predicting no change gives 0.44. That supports a large change's direction, and not its size. The other quantities are unchecked. No measured shift was compared for Ge. No measured shift was compared for Lu.", "limits": "There is no silicon channel, gate metal or fixed charge, and the layer was put at the interface by hand. The potentials have no explicit long-range electrostatics. PET-MAD's energies favour large dipoles more than r²SCAN's do, so it probably exaggerates differences between layers. The slab's free faces can set its gap. The melt's height is fixed by an assumed volume for each oxide, which the added thickness mostly repeats.", "note": "This is one small glass. Its step scatters from glass to glass by 0.6 to 1.2 V, depending on the layer, so only the mean of many is a prediction. A state's shares are as the DFT code divides it among the atoms, and another division would give other shares.", "zero_of_the_shifts": "The blank only adds HfO₂ to HfO₂, which should shift nothing, yet its vacuum step lies 0.26 ± 0.05 V from that of the stack with no layer, for an unknown cause. So the zero of these shifts is unsure by about that much, and those from the blank were mostly more negative than the measured ones. This layer's mean shift is negative from the blank and positive from the stack with no layer, so the calculation doesn't show which way it moves a threshold.", "threshold_shift_of_all_cells_V": {"mean": -0.124, "standard_error": 0.075, "cells": 124, "mean_from_the_stack_with_no_layer": 0.142}, "r2SCAN": {"vacuum_step_hafnia_less_silica_eV": -1.015, "slab_gap_eV": 3.837, "highest_filled_state_shares": {"O": 0.95, "Si": 0.0, "Hf": 0.04, "Ge": 0.0, "Lu": 0.01}, "lowest_empty_state_shares": {"O": 0.57, "Si": 0.04, "Hf": 0.16, "Ge": 0.22, "Lu": 0.02}, "threshold_shift_V": -0.89, "largest_force_left_eV_per_angstrom": 0.101, "dopants": {"Ge": {"effective_coordination_number": 4.37, "oxygen_bond_angstrom": 1.8, "share_of_its_oxygens_on_Si": 0.33, "share_of_its_oxygens_on_Hf": 0.53}, "Lu": {"effective_coordination_number": 4.92, "oxygen_bond_angstrom": 2.178, "share_of_its_oxygens_on_Si": 0.3, "share_of_its_oxygens_on_Hf": 0.75}}, "Si_O_Si_bridges": 41, "oxygens_on_one_Si": 14, "O_O_bonds": 0}, "structure_from_the_learned_potentials": {"cell_angstrom": [10.5, 10.5, 29.0], "elements": "O O O O O Si O Si O O O O Si O Si O Si O Si O O O O Si O Si Si Si O Si O O O Si O Si Si O Si Si O O Si O O Si O Si O O O O O O O Si Si O O O O Si O O O O O O Si O O Si O Hf O O O O Hf Hf O O Hf O O Hf O O Hf O Hf O O O O O Hf O Hf O O O O O O O Hf O O O Hf Hf Hf O O Hf O Hf Hf O O O Hf Hf Hf O O O O O O Hf Hf Hf O O Hf O O O O O O Hf O O Ge Ge O Lu O O O Lu Ge O O Lu O O O Ge O O Lu O", "tags": "0001011101010110011000000001011011100000001011011100110001011111101111011222212112112211212122221211222212212112211212122211112221121112111112121111111111111111111111", "positions_angstrom": [[1.98, 3.914, 7.838], [7.871, 2.614, 7.955], [5.545, 5.747, 6.46], [5.005, 7.881, 10.421], [4.013, 0.08, 5.879], [1.415, 9.872, 10.307], [3.741, 3.349, 10.715], [0.796, 4.623, 11.532], [9.98, 6.447, 5.078], [8.785, 1.656, 10.343], [4.756, 4.007, 8.227], [6.514, 9.957, 13.126], [0.583, 4.335, 8.567], [7.518, 8.742, 10.315], [4.358, 7.219, 11.757], [0.914, 9.46, 8.817], [7.845, 2.907, 6.34], [0.036, 3.204, 11.719], [4.017, 0.104, 9.029], [8.814, 4.104, 5.819], [8.344, 1.584, 5.505], [6.611, 7.559, 8.137], [1.002, 4.284, 5.424], [5.262, 9.753, 6.496], [1.362, 9.98, 6.303], [8.335, 0.04, 6.027], [10.143, 5.045, 5.918], [10.068, 1.692, 11.384], [5.351, 8.254, 5.872], [5.841, 3.822, 14.266], [10.324, 8.989, 15.557], [2.798, 0.661, 8.131], [0.045, 5.994, 12.071], [5.713, 8.931, 14.062], [6.538, 5.219, 14.531], [9.176, 7.733, 5.716], [5.084, 4.227, 6.658], [10.095, 8.07, 7.013], [2.203, 3.553, 6.25], [0.196, 9.522, 7.368], [6.27, 3.27, 6.09], [4.989, 9.603, 8.083], [6.927, 3.519, 17.024], [9.394, 0.018, 7.282], [6.803, 8.279, 15.143], [4.894, 3.072, 9.59], [2.123, 1.965, 5.944], [3.754, 4.273, 12.054], [5.046, 7.777, 13.11], [6.258, 3.506, 10.344], [6.756, 10.362, 6.367], [8.835, 9.25, 5.098], [2.747, 7.392, 11.78], [3.072, 9.965, 10.253], [10.26, 2.956, 8.74], [2.582, 0.539, 6.532], [6.294, 7.138, 6.589], [0.784, 0.802, 10.794], [7.734, 7.048, 5.908], [4.575, 5.614, 11.709], [8.573, 4.33, 9.824], [7.286, 4.722, 10.728], [7.746, 4.711, 12.229], [2.184, 4.537, 12.366], [4.527, 9.492, 15.021], [10.331, 5.324, 7.52], [4.893, 1.439, 9.391], [1.021, 4.96, 9.975], [8.759, 2.851, 9.235], [4.471, 3.698, 13.4], [3.7, 4.014, 5.841], [6.504, 7.649, 9.746], [1.825, 2.327, 20.181], [1.841, 7.382, 22.395], [5.338, 0.699, 23.922], [0.09, 1.012, 22.096], [5.337, 3.506, 23.86], [4.921, 5.039, 19.668], [8.841, 2.132, 22.39], [3.324, 9.314, 16.54], [8.523, 0.093, 15.314], [1.838, 0.699, 23.917], [3.692, 3.644, 19.862], [5.673, 10.214, 19.856], [5.342, 8.759, 23.868], [5.341, 7.383, 22.399], [8.169, 2.924, 16.211], [3.459, 2.713, 17.986], [3.591, 10.047, 23.494], [1.916, 0.247, 16.412], [0.092, 10.049, 23.492], [3.751, 10.465, 18.118], [3.59, 1.013, 22.102], [8.841, 5.946, 23.92], [5.336, 5.945, 23.922], [7.094, 8.791, 21.917], [2.048, 1.08, 18.509], [0.09, 6.265, 22.1], [10.397, 0.304, 16.386], [5.335, 7.661, 20.234], [1.839, 5.945, 23.915], [3.59, 6.266, 22.1], [1.837, 3.506, 23.855], [7.09, 6.267, 22.107], [9.462, 4.945, 19.026], [3.584, 3.535, 21.905], [0.088, 4.795, 23.484], [8.234, 10.306, 19.452], [0.09, 8.786, 21.914], [0.529, 2.743, 17.767], [0.037, 3.481, 19.691], [3.586, 4.796, 23.486], [5.339, 2.131, 22.393], [8.879, 2.322, 20.225], [9.342, 1.032, 12.683], [7.092, 10.049, 23.498], [0.669, 5.639, 16.575], [1.839, 2.131, 22.386], [7.119, 8.734, 19.832], [1.843, 8.757, 23.863], [8.839, 3.507, 23.858], [0.085, 3.537, 21.901], [2.002, 6.562, 18.346], [7.004, 1.425, 19.74], [8.637, 2.149, 14.382], [8.844, 7.577, 20.144], [7.088, 3.54, 21.907], [7.09, 1.016, 22.108], [8.842, 8.758, 23.872], [2.419, 3.532, 15.483], [5.399, 3.465, 15.969], [7.088, 4.796, 23.491], [0.504, 3.691, 15.941], [3.861, 9.175, 19.817], [0.156, 0.199, 18.329], [8.845, 0.7, 23.919], [8.85, 6.531, 18.115], [1.962, 7.598, 20.098], [1.86, 4.817, 19.358], [8.812, 8.141, 13.352], [9.626, 4.084, 14.427], [3.599, 8.789, 21.912], [3.786, 7.912, 18.14], [8.841, 7.385, 22.4], [2.067, 10.183, 19.954], [6.792, 2.59, 13.874], [1.115, 7.419, 12.368], [8.519, 8.744, 15.007], [9.081, 6.992, 15.843], [8.424, 5.792, 13.809], [0.103, 7.557, 18.159], [5.193, 2.264, 20.348], [7.172, 7.658, 18.118], [5.419, 6.366, 18.245], [3.677, 3.806, 16.626], [0.661, 8.863, 11.427], [3.674, 5.452, 17.194], [8.174, 9.672, 11.985], [6.847, 6.16, 10.236], [6.594, 2.417, 18.121], [1.137, 7.229, 14.083], [0.482, 7.271, 15.738], [7.096, 5.058, 17.491], [2.019, 7.788, 16.474], [0.139, 9.061, 19.769], [0.055, 1.842, 15.177]]}, "structure_after_r2SCAN": {"cell_angstrom": [10.5, 10.5, 29.0], "elements": "O O O O O Si O Si O O O O Si O Si O Si O Si O O O O Si O Si Si Si O Si O O O Si O Si Si O Si Si O O Si O O Si O Si O O O O O O O Si Si O O O O Si O O O O O O Si O O Si O Hf O O O O Hf Hf O O Hf O O Hf O O Hf O Hf O O O O O Hf O Hf O O O O O O O Hf O O O Hf Hf Hf O O Hf O Hf Hf O O O Hf Hf Hf O O O O O O Hf Hf Hf O O Hf O O O O O O Hf O O Ge Ge O Lu O O O Lu Ge O O Lu O O O Ge O O Lu O", "tags": "0001011101010110011000000001011011100000001011011100110001011111101111011222212112112211212122221211222212212112211212122211112221121112111112121111111111111111111111", "positions_angstrom": [[1.98, 3.914, 7.838], [7.871, 2.614, 7.955], [5.545, 5.747, 6.46], [5.03, 7.966, 10.405], [4.013, 0.08, 5.879], [1.434, 9.929, 10.284], [3.802, 3.4, 10.743], [0.851, 4.702, 11.516], [9.98, 6.447, 5.078], [8.789, 1.742, 10.37], [4.756, 4.007, 8.227], [6.551, 10.089, 13.034], [0.583, 4.335, 8.567], [7.536, 8.853, 10.249], [4.407, 7.323, 11.764], [0.914, 9.46, 8.817], [7.845, 2.907, 6.34], [0.086, 3.282, 11.698], [4.036, 0.13, 9.028], [8.814, 4.104, 5.819], [8.344, 1.584, 5.505], [6.611, 7.559, 8.137], [1.002, 4.284, 5.424], [5.262, 9.753, 6.496], [1.362, 9.98, 6.303], [8.335, 0.04, 6.027], [10.143, 5.045, 5.918], [10.127, 1.774, 11.352], [5.351, 8.254, 5.872], [5.969, 3.957, 14.22], [10.382, 9.136, 15.572], [2.798, 0.661, 8.131], [0.1, 6.088, 12.013], [5.785, 9.069, 14.005], [6.691, 5.351, 14.445], [9.176, 7.733, 5.716], [5.084, 4.227, 6.658], [10.095, 8.07, 7.013], [2.203, 3.553, 6.25], [0.196, 9.522, 7.368], [6.27, 3.27, 6.09], [4.989, 9.603, 8.083], [7.074, 3.651, 16.97], [9.394, 0.018, 7.282], [6.871, 8.498, 15.126], [4.933, 3.107, 9.605], [2.123, 1.965, 5.944], [3.81, 4.365, 12.054], [5.166, 7.857, 13.086], [6.307, 3.584, 10.327], [6.756, 10.362, 6.367], [8.835, 9.25, 5.098], [2.803, 7.542, 11.869], [3.088, 10.007, 10.252], [10.26, 2.956, 8.74], [2.582, 0.539, 6.532], [6.294, 7.138, 6.589], [0.813, 0.88, 10.717], [7.734, 7.048, 5.908], [4.581, 5.718, 11.665], [8.581, 4.417, 9.717], [7.356, 4.798, 10.71], [7.909, 4.729, 12.18], [2.232, 4.617, 12.36], [4.564, 9.638, 14.91], [10.331, 5.324, 7.52], [4.913, 1.471, 9.391], [1.053, 4.994, 9.948], [8.753, 2.901, 9.225], [4.573, 3.84, 13.392], [3.7, 4.014, 5.841], [6.53, 7.723, 9.744], [1.983, 2.444, 20.113], [1.996, 7.512, 22.323], [5.494, 0.829, 23.85], [0.246, 1.142, 22.024], [5.493, 3.636, 23.788], [5.067, 5.149, 19.57], [8.997, 2.262, 22.318], [3.426, 9.444, 16.472], [8.62, 0.259, 15.273], [1.994, 0.829, 23.846], [3.845, 3.759, 19.796], [5.814, 10.34, 19.8], [5.498, 8.889, 23.796], [5.497, 7.513, 22.327], [8.324, 3.072, 16.155], [3.607, 2.834, 17.913], [3.747, 10.177, 23.422], [2.003, 0.342, 16.356], [0.248, 10.179, 23.42], [3.894, 10.593, 18.042], [3.746, 1.143, 22.03], [8.996, 6.076, 23.848], [5.491, 6.075, 23.85], [7.25, 8.921, 21.845], [2.187, 1.196, 18.445], [0.246, 6.395, 22.028], [10.491, 0.481, 16.356], [5.483, 7.779, 20.153], [1.994, 6.075, 23.844], [3.746, 6.396, 22.028], [1.992, 3.636, 23.783], [7.245, 6.397, 22.035], [9.628, 5.081, 18.997], [3.739, 3.665, 21.833], [0.243, 4.925, 23.412], [8.383, 10.431, 19.367], [0.246, 8.916, 21.842], [0.657, 2.854, 17.688], [0.183, 3.595, 19.62], [3.742, 4.926, 23.414], [5.495, 2.261, 22.321], [9.026, 2.449, 20.156], [9.443, 1.113, 12.666], [7.247, 10.179, 23.426], [0.753, 5.756, 16.56], [1.995, 2.261, 22.314], [7.266, 8.867, 19.764], [1.999, 8.887, 23.792], [8.995, 3.637, 23.787], [0.241, 3.667, 21.83], [2.129, 6.67, 18.279], [7.16, 1.554, 19.675], [8.76, 2.304, 14.316], [8.988, 7.699, 20.072], [7.244, 3.67, 21.835], [7.246, 1.146, 22.036], [8.998, 8.888, 23.8], [2.552, 3.67, 15.436], [5.552, 3.626, 15.929], [7.244, 4.926, 23.419], [0.638, 3.825, 15.882], [4.014, 9.308, 19.741], [0.287, 0.346, 18.296], [9.001, 0.83, 23.847], [8.963, 6.639, 18.062], [2.076, 7.7, 20.02], [2.009, 4.924, 19.273], [8.864, 8.3, 13.31], [9.762, 4.226, 14.365], [3.755, 8.919, 21.84], [3.902, 8.039, 18.07], [8.997, 7.515, 22.328], [2.213, 10.293, 19.881], [6.893, 2.702, 13.841], [1.146, 7.521, 12.382], [8.598, 8.902, 14.978], [9.137, 7.122, 15.807], [8.588, 5.935, 13.719], [0.217, 7.698, 18.037], [5.35, 2.395, 20.275], [7.305, 7.796, 18.048], [5.542, 6.521, 18.188], [3.82, 3.941, 16.568], [0.688, 8.948, 11.422], [3.802, 5.591, 17.12], [8.222, 9.813, 11.909], [6.908, 6.269, 10.326], [6.745, 2.53, 18.047], [1.041, 7.258, 14.078], [0.533, 7.423, 15.783], [7.243, 5.183, 17.46], [2.142, 7.905, 16.385], [0.263, 9.19, 19.692], [0.177, 1.981, 15.11]]}, "run_times": ["melt and quench of 2 cells with the learned potential PET-MAD, 64 runs (166 atoms): 2,081 to 5,269 s each on 4 vCPUs (AMD EPYC, Intel Xeon).", "r²SCAN relaxation, 128 runs (166 atoms): 111 to 739 s each on 16 vCPUs (AMD EPYC, Intel Xeon).", "HSE06 single point, 4 runs (166 atoms): 415 to 2,049 s each on 16 vCPUs (AMD EPYC, Intel Xeon)."]}